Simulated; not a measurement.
{"formula": "MgCd4S5", "space_group": "I-4", "property": "Bader charges", "method": {"name": "r²SCAN+rVV10, with Bader's analysis of the density", "program": "our DFT code", "known_error": "In our tests on over 100 crystals, our DFT code's and VASP's mean charges of an element differed by 0.01 e in the median, and by about 0.3 e at most, in perchlorates, where our DFT code's match a calculation with all the electrons."}, "notes": ["Sites are numbered by element in the order of the structure's list, and are given only where an element's atoms differ by 0.05 e or more.", "A Bader charge is not an oxidation state: in a salt it's usually smaller, and in an alloy it also counts how the atoms share the space.", "Our own script averages the atoms' charges, and gives any maximum of the density on a bond between two like atoms of a non-metal or metalloid to those atoms.", "The remaining notes are on the crystal's structure and ground state.", "The gap in r²SCAN+rVV10 is typically 20 to 30% too narrow, by our tests."], "structure": {"cell": {"a": 9.181, "c": 5.81}, "sites": [["Mg", "2a", 0, 0, 0], ["Cd", "8g", 0.1005, 0.2981, 0.5008], ["S", "2c", 0, 0.5, 0.25], ["S", "8g", 0.0966, 0.8053, 0.7585]], "relaxed_in": "r²SCAN+rVV10", "starting_structure": "a calculated one, made by putting other elements into a structure from the Materials Project or the Crystallography Open Database and relaxing it with the learned potential PET-OMat"}, "values": {"mean_charges_e": {"Mg": 1.67, "Cd": 0.93, "S": -1.08}, "charges_of_unlike_sites_e": {"S1": -0.94, "S2": -1.12}, "mean_basin_volumes_Å3": {"Mg": 6.3, "Cd": 20.5, "S": 31.3}}, "ground_state": {"method": "r²SCAN+rVV10", "program": "our DFT code", "energy_above_hull_meV_per_atom": 14, "magnetic_order": "none"}, "run_times": {"this_property": ["Our DFT code, r²SCAN+rVV10 single point with Bader charges (10 atoms, 160 k-points): 34 s on 4 vCPUs (AMD EPYC)."]}}